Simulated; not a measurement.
{"film": "amorphous In–Ga–Zn oxide (In:Ga:Zn = 1:1:4)", "defect": "an oxygen vacancy", "method": "Plane-wave PAW DFT in VASP 6.6.1, with the potentials In_d, Ga_d_GW, Zn, O and H, at 450 eV, in a periodic amorphous cell of about 72 metal atoms, made self-consistent at the one k-point (¼, ¼, ¼). Each run begins with a rough one in PBEsol, which in a charged cell gives a BRMIX warning, as it starts from neutral atoms. Every run is a single point at a structure that r²SCAN relaxed in our DFT code, in a cell that a learned potential had quenched. A defect's structure is a minimum from a search about one site. It needn't be the lowest there, nor its charge the stable one. The cell has one defect for about 100 O, and a uniform background cancels any charge. Its O are matched to the perfect film's by the least movement, which also names any vacant site, and a distance from the defect is from the nearest of that site and its H. r²SCAN and LAK are meta-GGAs, and HSE06 is a screened hybrid. A quadrupole coupling, as NMR sees it, is C_Q = eQV_zz/h, where V_zz is the largest principal value in size of the electric field gradient at the nucleus, with the atoms at rest and no spin. η is that tensor's asymmetry, from 0 to 1, and near 1 the sign of C_Q means little. Q is 2.85783 for ²H, −25.58 for ¹⁷O, 772 for ¹¹⁵In, 107 for ⁷¹Ga and 122 for ⁶⁷Zn, in mb (Pyykkö, Mol. Phys. 116, 1328, 2018), the last good to 8%. The cores are frozen, so their polarisation is left out. The atoms described are any H, any hydroxyl's O, the nearest metal to any H on metal and, where electrons are trapped, the nearby metal or pair of metals whose spheres gain most s electrons in r²SCAN. Beside an H, those must also match the metals that hold the electrons in our DFT code. If that leaves no O or no metal, the most changed one is added, which is that within 4 Å whose 1s level the defect moves most, up or down. In, Ga and Zn count as bonded to O within 2.65, 2.35 and 2.5 Å, and to H within 2.45, 2.2 and 2.25, and H to O within 1.3.", "film's_making": "The film is modelled by 6 cubic, periodic and stoichiometric cells of 156 atoms, with no surface and no hydrogen of their own. A learned potential cooled each from a melt, at 10 K/ps from 1,900 to 700 K, at no pressure. 2 more of this film's cells were dropped for beginning to crystallise. r²SCAN relaxed the cells to zero pressure, though a cube keeps a shear stress of about 1 GPa, and aged them: it put a vacancy (neutral, and +2) or a proton at each O, or a hydride beside each metal atom, relaxed, undid that and relaxed again, and kept any form that was over 0.04 eV lower with no O–O or metal–metal bond. A wider search can still find lower ones. A sputtered or ALD film isn't made so, and its structure may differ.", "known_errors": "Against PySCF's r²SCAN with all electrons in 11 small molecules, the gradients at In, Ga and Zn were on average 10 to 12% too small with the usual potentials, and 2 to 4% with semicore ones, which free the next s and p shells. With either they were about 4% too small at O, and 3% too large at H. In four cells of amorphous InGaZnO₄, semicore potentials raised In's by 10%, Ga's by 9% and Zn's by 4%. No value here is corrected for that. In five defects' cells with the usual potentials, a cutoff of 600 eV or four k-points moved an element's in r²SCAN by under 1% on average. No larger cell was tried, and no second code has repeated a film.", "lab_check": "Against seven measured couplings of Zn, Ga and O in crystalline oxides and hydroxides, r²SCAN's median miss was 20%, which misses our bar of 15%, LAK's 20% and HSE06's 18%. r²SCAN's were 20 to 26% too small at three Ga, 43% at the one Zn, and up to 17% too large at three O. With semicore potentials, which we tried afterwards, its median miss was 18%. We found none at In or H, or in a film.", "series": "Quadrupole couplings: oxygen vacancies in amorphous In–Ga–Zn oxide (In:Ga:Zn = 1:1:4)", "cell": {"name": "cell 5, site 79", "atoms_with_no_defect": "In12 Ga12 Zn48 O84", "side_Å": 12.55, "film's_density_g/cm³": 5.7}, "charge": "+2", "metals_about_the_vacant_site_in_the_perfect_film": "GaZn3", "atoms_within_4_Å_of_the_defect_or_described_below,_by_their_numbers_in_this_cell,_xyz_in_Å": "the vacant site: 0.00 0.00 0.00; O 118: 0.35 -1.19 -1.05; O 135: 0.96 1.12 0.99; Ga 18: -0.53 1.76 -0.12; Zn 52: 1.85 0.13 -0.68; Zn 25: -1.45 -1.77 -0.07; O 125: -1.71 0.96 -1.44; Zn 42: 1.31 -0.51 2.04; O 133: 2.36 -1.41 0.52; O 78: -2.65 -0.75 0.96; Ga 23: 1.24 -2.66 -0.24; O 141: -1.82 2.11 1.12; In 2: -0.75 -0.92 -2.85; O 128: 0.26 3.12 -0.99; O 77: -0.32 -3.30 0.58; O 136: 2.53 1.56 -1.73; O 115: -2.26 -2.02 -1.82; O 114: 0.35 -1.70 3.19; In 7: -3.45 1.13 0.20; Zn 59: -1.88 1.43 2.84; O 113: 0.78 0.08 -3.83; Zn 31: 2.03 2.50 2.23", "nuclei": [{"nucleus": "¹⁷O of atom 135", "is": "the most changed O within 4 Å", "neighbours_(and_how_many_O_each_metal_has)": "Ga at 1.96 Å (4 O), Zn at 1.97 Å (4 O), Zn at 2.14 Å (4 O), Zn at 2.14 Å (4 O)", "from_the_defect_Å": 1.78, "in_the_perfect_film": "Zn at 1.90 Å (5 O), Zn at 1.90 Å (4 O), Zn at 1.94 Å (4 O)", "moved_from_there_Å": 1.76, "in_the_perfect_film_in_r²SCAN": {"C_Q_MHz": 3.64, "η": 0.68}, "C_Q_MHz": {"r²SCAN": -4.15, "LAK": -3.99, "HSE06": -4.3}, "η": {"r²SCAN": 0.62, "LAK": 0.59, "HSE06": 0.63}}, {"nucleus": "⁶⁷Zn of atom 59", "is": "the most changed metal within 4 Å", "neighbours": "O at 1.84, 1.85 and 1.96 Å; nearest metal Zn at 2.77 Å", "from_the_defect_Å": 3.69, "in_the_perfect_film": "O at 1.92, 1.94, 1.95 and 2.10 Å; nearest metal Zn at 2.90 Å", "moved_from_there_Å": 0.62, "in_the_perfect_film_in_r²SCAN": {"C_Q_MHz": 23.0, "η": 0.23}, "C_Q_MHz": {"r²SCAN": 55.2, "LAK": 55.9, "HSE06": 55.8}, "η": {"r²SCAN": 0.5, "LAK": 0.49, "HSE06": 0.55}}], "other_atoms_within_4_Å": {"columns": "the atom (and its neighbours), its distance from the defect in Å, C_Q in MHz in the perfect film in r²SCAN, the same here in r²SCAN, LAK and HSE06, and η here in r²SCAN", "rows": ["O 118 (InGaZn2) 1.63 2.89 1.75 1.58 1.88 0.76", "Ga 18 (4 O) 1.84 10.7 -23.2 -23.2 -23.9 0.80", "Zn 52 (4 O, was 5 O) 1.98 -20.9 -28.6 -28.9 -30.2 0.32", "Zn 25 (4 O) 2.29 13.7 28.9 29.4 29.4 0.42", "O 125 (In3Ga, was In2Ga) 2.43 -3.86 -4.53 -4.36 -4.69 0.62", "Zn 42 (4 O, was 5 O) 2.48 28.4 -22.7 23.1 -23.9 1.00", "O 133 (GaZn3) 2.79 -2.68 -2.78 -2.69 -2.86 0.31", "O 78 (InGaZn) 2.92 4.67 5.09 4.73 5.31 0.19", "Ga 23 (4 O) 2.95 12.1 22.6 22.7 23.5 0.34", "O 141 (InGaZn) 3.00 3.62 3.73 3.53 3.87 0.78", "In 2 (6 O, was 5 O) 3.09 -194 281 281 295 0.51", "O 128 (InGaZn) 3.29 4.90 4.36 4.00 4.61 0.66", "O 77 (GaZn3) 3.37 -1.82 -1.86 -1.79 -1.97 0.33", "O 136 (Zn4) 3.44 -2.28 -2.27 -2.16 -2.32 0.17", "O 115 (InZn3) 3.54 -2.20 -1.42 -1.31 -1.54 0.53", "O 114 (Zn4) 3.63 -1.71 2.20 2.14 2.20 0.48", "In 7 (6 O) 3.64 -165 -230 -228 -242 0.73", "O 113 (InZn3) 3.91 3.72 2.35 2.16 2.43 0.50", "Zn 31 (4 O) 3.92 -20.5 -10.8 -11.0 -11.1 0.94"]}, "run_times": ["r²SCAN ground state, with core levels and field gradients, in VASP, 2 runs (155 to 156 atoms): 523 to 602 s each on 16 vCPUs (AMD EPYC).", "LAK ground state, with core levels and field gradients, in VASP (155 atoms): 731 s on 16 vCPUs (AMD EPYC).", "HSE06 ground state, with core levels and field gradients, in VASP (155 atoms): 2,582 s on 16 vCPUs (Intel Xeon)."]}